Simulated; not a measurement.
{"formula": "AgMnIn4S8", "space_group": "R3m", "property": "electric field gradients and quadrupole couplings", "method": {"name": "r²SCAN", "program": "dft", "known_error": "In our tests on 74 crystals, none a known magnet or with a U, 83 quadrupole couplings lay typically 10% from the measured ones, but small ones can be far off, and in four salts with nearly degenerate d orbitals Fe's Mössbauer splittings were mostly 1.6 to 3 times too large."}, "notes": ["The gradients are for atoms at rest. Vzz is the tensor's principal value of largest size. A coupling is the size of eQVzz/h, for the isotope's tabulated quadrupole moment Q (Stone, IAEA, INDC(NDS)-0833, 2021). A site's number counts its element's sites in the structure's order.", "Spin–orbit coupling is left out, which can move the gradients at and beside In. In our tests it moved some heavy elements' by next to nothing, and Bi's in Bi₂Se₃ by over half.", "The gradients are those of the magnetic state, whose order, uneven filling of the orbitals or slight distortion can give a site a gradient or an asymmetry that the structure's symmetry forbids. Where it makes a site's atoms differ, the largest is given. An NQR line leaves out the hyperfine field of that order, which would split it.", "The remaining notes are on the crystal's structure and ground state.", "Without a U, r²SCAN can turn an insulating sulfide or selenide with moments into a metal, as r²SCAN did GaV₄S₈ in our tests, though most such metals had no gap in HSE06 either.", "r²SCAN can give a metal moments that are too large, or that the real one lacks, and can choose the wrong order."], "caution": "Some of these results are doubtful; see the notes after them.", "values": {"sites": {"Ag": {"Vzz_1e21_V_per_m2": 1.02, "asymmetry": 0.0}, "Mn": {"Vzz_1e21_V_per_m2": 0.32, "asymmetry": 0.0, "isotope": "55Mn", "quadrupole_coupling_size_MHz": 2.59, "highest_NQR_line_MHz": 0.776}, "In1": {"Vzz_1e21_V_per_m2": 1.73, "asymmetry": 0.0, "Vzz_axis": "along c (towards a neighbouring S)", "isotope": "115In", "quadrupole_coupling_size_MHz": 32.3, "highest_NQR_line_MHz": 5.39}, "In2": {"Vzz_1e21_V_per_m2": 1.3, "asymmetry": 0.6, "Vzz_axis": "at right angles to c", "isotope": "115In", "quadrupole_coupling_size_MHz": 24.3, "highest_NQR_line_MHz": 3.93}, "S1": {"Vzz_1e21_V_per_m2": -1.01, "asymmetry": 0.0, "isotope": "33S", "quadrupole_coupling_size_MHz": 1.7, "highest_NQR_line_MHz": 0.851}, "S2": {"Vzz_1e21_V_per_m2": 6.73, "asymmetry": 0.0, "isotope": "33S", "quadrupole_coupling_size_MHz": 11.3, "highest_NQR_line_MHz": 5.65}, "S3": {"Vzz_1e21_V_per_m2": 7.68, "asymmetry": 0.03, "isotope": "33S", "quadrupole_coupling_size_MHz": 12.9, "highest_NQR_line_MHz": 6.45}, "S4": {"Vzz_1e21_V_per_m2": 3.32, "asymmetry": 0.31, "isotope": "33S", "quadrupole_coupling_size_MHz": 5.58, "highest_NQR_line_MHz": 2.83}}}, "structure": {"cell": {"a": 7.628, "c": 18.514}, "sites": [["Ag", "3a", 0, 0, 0], ["Mn", "3a", 0, 0, 0.3742], ["In", "3a", 0, 0, 0.7569], ["In", "9b", 0.16, 0.84, 0.2146], ["S", "3a", 0, 0, 0.1364], ["S", "3a", 0, 0, 0.6211], ["S", "9b", 0.1517, 0.8483, 0.4628], ["S", "9b", 0.1815, 0.8185, 0.9656]], "relaxed_in": "r²SCAN", "starting_structure": "a calculated one from the Alexandria database"}, "ground_state": {"method": "r²SCAN", "program": "dft", "energy_above_hull_meV_per_atom": 23, "magnetic_order": "ferromagnetic"}, "notes_on_the_results": {"notes": ["By Löwdin's projections, In1's p orbital along the axis of Vzz holds 0.48 electrons, and the two across it 0.49 each on average; In2's p orbital along the axis of Vzz holds 0.51 electrons, and the two across it 0.52 each on average. These counts move charge from anions to cations, so they compare only between sites with like neighbours, and to about 0.03 electron. In our tests an imbalance of under 0.2 electron followed the gradient poorly.", "At Ag, Mn, S1, S2, S3 and S4, a coarser mesh of k-points may change the gradient by up to a quarter, or by 0.04 × 10²¹ V/m² where it is small.", "The remaining notes are on the crystal's structure and ground state.", "The Mn ions lie on a symmetry axis and, by a rough count from the net moment, may have their d level partly filled. Uniform strains that split it led to no clearly lower state, but no run started from a Jahn–Teller distortion that alternates from ion to ion. So r²SCAN could have missed a gap that needs such a distortion, or an order of the orbitals or charges."]}, "run_times": {"this_property": ["r²SCAN single point with electric field gradients, 2 runs (14 atoms, spin-polarised): 40 s (7×7×7 k-mesh) and 67 s (676 k-points) on 16 vCPUs (AMD EPYC).", "r²SCAN single point (14 atoms, 400 k-points, spin-polarised): 62 s on 16 vCPUs (AMD EPYC).", "Together these used 45 vCPU-minutes."]}}